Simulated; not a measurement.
{"material": "amorphous B₀.₆Hf₀.₄O₁.₀₃N₀.₄₄ on 4H-SiC", "family": "amorphous insulators on GaN and silicon carbide", "design": {"channel": "4H-SiC", "host": "B", "guest": "Hf", "share": 0.4, "nitrogen": 0.3}, "what": "one cell of amorphous B₀.₆Hf₀.₄O₁.₀₃N₀.₄₄", "formula": "Hf20B30N22O52", "method": "Quenched from the melt with the learned potential PET-MAD, which also gave the vibrations, and relaxed with its cell in r²SCAN (our DFT code). The gap with vibrations is from one snapshot, so its difference from the gap at rest is noisy. A gap is at Γ. It passes over one filled level for every 20 anions, and up to as many empty ones that are spread over fewer than ten atoms. The optical permittivity is from r²SCAN in VASP.", "check_against_measurements": {"summary": "Barriers for holes were compared with 18 photoemission values from three groups, mostly of simple oxides on GaN. A change of insulator within one group's values was 0.63 eV off, against 1.03 eV for predicting no change, but among the metal oxides alone it was hardly better than predicting no change. Barriers for electrons failed the same check (1.6 eV off, no better than no change), and oxynitrides, the interface's own dipole and the other properties are unchecked.", "properties": {"barrier for holes": {"bar": "missed, with an error in a change of 0.63 eV, where 0.5 was allowed and predicting no change gives 1.03", "least_change_taken_as_resolved": "0.65 eV"}}, "failed": {"barrier for electrons": "an error in a change of 1.63 eV, against a bar of 0.50 and 1.60 for predicting no change"}}, "known_limit": "Against 12 measured cases on GaN and SiC, ten of this method's conduction edges were within about 0.8 eV, as often high as low. MgO's was about 3 eV too low, and that of an oxide of Al and Ti 1.5 eV too high. So a change in the barrier for electrons between insulators was no better than predicting none.", "caveats": ["By our own rule, a cell is partly crystallised if its cations' strongest Bragg peak is over half a perfect crystal's. Glassy ones have 0.15 to 0.4 of it, and some lie between.", "The hybrid's gaps of these glasses can miss those of real films by about 2 eV either way. Silica's is 9.9 eV against a measured 8.9 (Afanas'ev and Stesmans, 2000), and MgO's barriers on GaN are 2.3 eV for holes and 0.1 for electrons, against a measured 1.2 and 2.8 (Supardan and colleagues, 2019)."], "quench_ps": 14.1, "partly_crystallised": false, "density_g_cm3": 5.357, "optical_permittivity_zz": 3.584, "gap_ev": {"r2scan": 3.356, "hse06": 4.273, "dielectric_dependent_pbe0": 5.277, "dielectric_dependent_pbe0_with_vibrations": 5.229}, "cations": {"B": {"anions_around": 2.9, "median_bond_angstrom": 1.403}, "Hf": {"anions_around": 6.1, "median_bond_angstrom": 2.137}}, "largest_force_left_ev_angstrom": 0.049, "structure_from_learned_potential": {"lattice_angstrom": [[11.612, 0.0, 0.0], [0.0, 11.612, 0.0], [0.0, 0.0, 11.612]], "sites_fractional": [["O", 0.6563, 0.665, 0.0681], ["O", 0.31, 0.1865, 0.0791], ["O", 0.407, 0.1941, 0.6352], ["N", 0.818, 0.7771, 0.9367], ["B", 0.8493, 0.5246, 0.806], ["N", 0.4915, 0.5857, 0.8176], ["B", 0.1121, 0.1132, 0.5141], ["O", 0.5654, 0.1003, 0.7785], ["B", 0.5083, 0.5047, 0.7276], ["O", 0.5695, 0.7443, 0.5094], ["O", 0.4032, 0.3698, 0.2168], ["O", 0.7724, 0.8036, 0.4875], ["B", 0.7744, 0.4587, 0.4639], ["N", 0.0914, 0.7721, 0.8059], ["B", 0.5355, 0.8579, 0.5351], ["O", 0.7442, 0.5813, 0.7796], ["B", 0.6519, 0.303, 0.9859], ["B", 0.1633, 0.9698, 0.1272], ["B", 0.9745, 0.1848, 0.9025], ["B", 0.4723, 0.5771, 0.5416], ["Hf", 0.6516, 0.7027, 0.8779], ["Hf", 0.6687, 0.8012, 0.3554], ["Hf", 0.5753, 0.2397, 0.6947], ["B", 0.5981, 0.0051, 0.0167], ["O", 0.4856, 0.5632, 0.1279], ["B", 0.1041, 0.5256, 0.4633], ["Hf", 0.3783, 0.3403, 0.0319], ["O", 0.5766, 0.9309, 0.4527], ["B", 0.0381, 0.9224, 0.2881], ["O", 0.1034, 0.5295, 0.5843], ["O", 0.849, 0.4096, 0.8237], ["B", 0.1088, 0.123, 0.7287], ["O", 0.8077, 0.7137, 0.2861], ["N", 0.8967, 0.2137, 0.9735], ["Hf", 0.5857, 0.0963, 0.3862], ["O", 0.1809, 0.9524, 0.8754], ["Hf", 0.7181, 0.6798, 0.6104], ["B", 0.1328, 0.3145, 0.4748], ["O", 0.564, 0.5472, 0.6252], ["N", 0.7422, 0.298, 0.678], ["O", 0.0949, 0.5528, 0.998], ["O", 0.6722, 0.3082, 0.8677], ["Hf", 0.3958, 0.0572, 0.1484], ["B", 0.5522, 0.4184, 0.427], ["N", 0.1239, 0.8872, 0.2056], ["O", 0.4056, 0.0672, 0.4392], ["O", 0.4997, 0.8075, 0.851], ["N", 0.7342, 0.19, 0.3461], ["O", 0.2698, 0.964, 0.073], ["O", 0.8899, 0.5542, 0.0484], ["N", 0.0893, 0.208, 0.4315], ["B", 0.292, 0.0713, 0.3982], ["Hf", 0.3916, 0.7491, 0.7235], ["O", 0.3488, 0.4856, 0.9486], ["O", 0.0067, 0.8283, 0.3559], ["N", 0.9129, 0.9526, 0.7142], ["O", 0.9479, 0.585, 0.8078], ["O", 0.896, 0.6988, 0.6185], ["N", 0.3197, 0.7251, 0.2835], ["Hf", 0.2975, 0.2976, 0.7205], ["N", 0.1757, 0.3295, 0.5937], ["Hf", 0.9148, 0.7059, 0.4407], ["B", 0.8137, 0.2111, 0.2694], ["Hf", 0.5952, 0.9343, 0.777], ["O", 0.1474, 0.3329, 0.214], ["Hf", 0.7875, 0.2337, 0.5193], ["O", 0.5109, 0.3147, 0.3835], ["N", 0.2135, 0.0446, 0.4928], ["B", 0.4619, 0.2895, 0.2794], ["O", 0.7807, 0.5754, 0.4676], ["O", 0.5377, 0.307, 0.0132], ["N", 0.0685, 0.1583, 0.8407], ["O", 0.5669, 0.6897, 0.2566], ["N", 0.0519, 0.0968, 0.6261], ["N", 0.1387, 0.4207, 0.4059], ["O", 0.7308, 0.2928, 0.0714], ["Hf", 0.1344, 0.7109, 0.267], ["O", 0.2637, 0.0933, 0.287], ["B", 0.7205, 0.9659, 0.1754], ["B", 0.8434, 0.2477, 0.0739], ["B", 0.1722, 0.8646, 0.8001], ["Hf", 0.1174, 0.6015, 0.8382], ["O", 0.9998, 0.0288, 0.3066], ["N", 0.6973, 0.7984, 0.7327], ["O", 0.4659, 0.3918, 0.7217], ["B", 0.9344, 0.0423, 0.6369], ["Hf", 0.0705, 0.1766, 0.2504], ["O", 0.4852, 0.0313, 0.001], ["B", 0.3807, 0.5716, 0.8792], ["O", 0.6635, 0.4071, 0.4628], ["N", 0.7938, 0.8916, 0.1131], ["B", 0.7621, 0.3373, 0.7896], ["O", 0.4404, 0.9079, 0.2453], ["O", 0.3001, 0.2609, 0.889], ["O", 0.6999, 0.962, 0.2926], ["B", 0.7666, 0.8797, 0.9917], ["Hf", 0.211, 0.1044, 0.9435], ["O", 0.8628, 0.3856, 0.4684], ["B", 0.153, 0.4402, 0.6407], ["O", 0.0152, 0.6728, 0.1438], ["N", 0.6697, 0.9382, 0.9411], ["Hf", 0.9132, 0.7983, 0.7699], ["O", 0.6178, 0.1642, 0.5397], ["O", 0.8573, 0.0904, 0.5599], ["Hf", 0.3399, 0.0293, 0.6139], ["O", 0.6405, 0.0391, 0.1238], ["B", 0.3799, 0.8186, 0.2637], ["O", 0.2209, 0.5266, 0.2434], ["O", 0.1076, 0.0753, 0.0963], ["O", 0.1946, 0.4588, 0.7518], ["B", 0.5721, 0.6398, 0.149], ["N", 0.4763, 0.517, 0.4317], ["N", 0.068, 0.6253, 0.4045], ["B", 0.165, 0.4236, 0.2839], ["B", 0.002, 0.5823, 0.0613], ["O", 0.3843, 0.6384, 0.588], ["O", 0.4862, 0.177, 0.2488], ["O", 0.2983, 0.6539, 0.8479], ["Hf", 0.3935, 0.5597, 0.2736], ["O", 0.2625, 0.8681, 0.7134], ["N", 0.8959, 0.2303, 0.1899], ["N", 0.4699, 0.8945, 0.6317], ["O", 0.2335, 0.1214, 0.7324], ["Hf", 0.8335, 0.7098, 0.1119]]}, "structure_after_r2scan": {"lattice_angstrom": [[11.55, -0.014, -0.03], [-0.014, 11.575, -0.001], [-0.03, -0.001, 11.672]], "sites_fractional": [["O", 0.6554, 0.6659, 0.0692], ["O", 0.3185, 0.1832, 0.0791], ["O", 0.4166, 0.181, 0.6556], ["N", 0.8202, 0.7822, 0.9391], ["B", 0.8492, 0.5313, 0.8105], ["N", 0.4907, 0.5855, 0.8143], ["B", 0.11, 0.1148, 0.5153], ["O", 0.6085, 0.1, 0.7843], ["B", 0.5105, 0.5045, 0.726], ["O", 0.5673, 0.748, 0.5033], ["O", 0.4078, 0.3704, 0.2182], ["O", 0.7711, 0.8061, 0.4874], ["B", 0.776, 0.4607, 0.4621], ["N", 0.0936, 0.7713, 0.802], ["B", 0.5364, 0.8614, 0.5331], ["O", 0.7426, 0.5843, 0.7839], ["B", 0.6514, 0.303, 0.9835], ["B", 0.1654, 0.9688, 0.1313], ["B", 0.9718, 0.1754, 0.9036], ["B", 0.4733, 0.5735, 0.5394], ["Hf", 0.6469, 0.71, 0.8784], ["Hf", 0.6684, 0.8083, 0.3541], ["Hf", 0.5864, 0.239, 0.7027], ["B", 0.5735, 0.9861, 0.0006], ["O", 0.4806, 0.5683, 0.1277], ["B", 0.1059, 0.5234, 0.4618], ["Hf", 0.3771, 0.3419, 0.034], ["O", 0.5855, 0.9394, 0.4604], ["B", 0.0407, 0.9233, 0.2933], ["O", 0.1077, 0.5276, 0.5823], ["O", 0.854, 0.4159, 0.8296], ["B", 0.1078, 0.1207, 0.7321], ["O", 0.81, 0.7248, 0.2855], ["N", 0.8917, 0.2041, 0.9725], ["Hf", 0.584, 0.1047, 0.3933], ["O", 0.1884, 0.9469, 0.879], ["Hf", 0.7183, 0.6807, 0.6084], ["B", 0.1377, 0.3139, 0.4741], ["O", 0.5657, 0.5478, 0.6234], ["N", 0.7518, 0.304, 0.6803], ["O", 0.0935, 0.5562, 0.9956], ["O", 0.6744, 0.316, 0.8674], ["Hf", 0.4064, 0.0528, 0.1442], ["B", 0.5536, 0.4149, 0.4281], ["N", 0.1226, 0.887, 0.2088], ["O", 0.4053, 0.0715, 0.4426], ["O", 0.4942, 0.8065, 0.8397], ["N", 0.7368, 0.1923, 0.3496], ["O", 0.2728, 0.9603, 0.0807], ["O", 0.8873, 0.5596, 0.0461], ["N", 0.0864, 0.2094, 0.4333], ["B", 0.2913, 0.0742, 0.3985], ["Hf", 0.3878, 0.7464, 0.7178], ["O", 0.3501, 0.486, 0.9469], ["O", 0.0154, 0.8297, 0.3652], ["N", 0.9116, 0.9558, 0.7183], ["O", 0.9476, 0.5938, 0.8084], ["O", 0.8959, 0.7008, 0.6176], ["N", 0.318, 0.725, 0.2939], ["Hf", 0.303, 0.295, 0.7233], ["N", 0.1865, 0.3287, 0.5908], ["Hf", 0.9157, 0.7093, 0.4418], ["B", 0.8136, 0.211, 0.2694], ["Hf", 0.5956, 0.9334, 0.7648], ["O", 0.1483, 0.3324, 0.2132], ["Hf", 0.7934, 0.2372, 0.5221], ["O", 0.5106, 0.309, 0.3866], ["N", 0.2118, 0.0475, 0.4917], ["B", 0.4635, 0.2877, 0.2798], ["O", 0.7784, 0.578, 0.4639], ["O", 0.5357, 0.306, 0.0083], ["N", 0.0691, 0.1516, 0.8449], ["O", 0.5679, 0.6909, 0.2575], ["N", 0.0515, 0.0969, 0.6281], ["N", 0.1444, 0.42, 0.4047], ["O", 0.7285, 0.2878, 0.0701], ["Hf", 0.1335, 0.7107, 0.2702], ["O", 0.2645, 0.095, 0.287], ["B", 0.6981, 0.9654, 0.169], ["B", 0.842, 0.2417, 0.0729], ["B", 0.1738, 0.8643, 0.7984], ["Hf", 0.1189, 0.6008, 0.8359], ["O", 0.9989, 0.029, 0.31], ["N", 0.6982, 0.7984, 0.7306], ["O", 0.4689, 0.391, 0.7193], ["B", 0.9339, 0.0429, 0.638], ["Hf", 0.0721, 0.1744, 0.2508], ["O", 0.4642, 0.0209, 0.9762], ["B", 0.3811, 0.5717, 0.8766], ["O", 0.6661, 0.4048, 0.4626], ["N", 0.7797, 0.8973, 0.1115], ["B", 0.7688, 0.3429, 0.7922], ["O", 0.4398, 0.9084, 0.2546], ["O", 0.2973, 0.2629, 0.8918], ["O", 0.6837, 0.9706, 0.2855], ["B", 0.7588, 0.8788, 0.9906], ["Hf", 0.2166, 0.0996, 0.9453], ["O", 0.8669, 0.3901, 0.4665], ["B", 0.1605, 0.4389, 0.6383], ["O", 0.0157, 0.6739, 0.1439], ["N", 0.6514, 0.9151, 0.9379], ["Hf", 0.9131, 0.7999, 0.7709], ["O", 0.6225, 0.1726, 0.5446], ["O", 0.8561, 0.0884, 0.56], ["Hf", 0.3343, 0.0263, 0.6161], ["O", 0.6056, 0.0221, 0.112], ["B", 0.3771, 0.82, 0.2726], ["O", 0.2212, 0.5274, 0.2427], ["O", 0.1109, 0.0743, 0.0975], ["O", 0.1966, 0.4572, 0.751], ["B", 0.5706, 0.6421, 0.1493], ["N", 0.4779, 0.5133, 0.4312], ["N", 0.063, 0.6205, 0.4031], ["B", 0.1671, 0.423, 0.2832], ["B", 0.0007, 0.5863, 0.0591], ["O", 0.3836, 0.634, 0.584], ["O", 0.4891, 0.1764, 0.2472], ["O", 0.2982, 0.6554, 0.8471], ["Hf", 0.3933, 0.5615, 0.2758], ["O", 0.2601, 0.8713, 0.7085], ["N", 0.8951, 0.2264, 0.188], ["N", 0.4677, 0.8945, 0.6284], ["O", 0.2325, 0.1209, 0.7344], ["Hf", 0.8327, 0.7151, 0.1119]]}, "run_times": ["r²SCAN and HSE06 on the channel's crystal in our DFT code (8 atoms): 8 s on 16 vCPUs (Intel Xeon).", "melt, quench and vibrations of the glass with PET-MAD, 6 runs (124 atoms): 1,481 to 2,968 s each on 4 vCPUs (AMD EPYC, Intel Xeon).", "r²SCAN relaxation of the glass in our DFT code, 6 runs (124 atoms): 357 to 1,011 s each on 16 vCPUs (Intel Xeon).", "levels of the glass in our DFT code, once with HSE06 and twice with dielectric-dependent PBE0, 6 runs (124 atoms): 617 to 1,499 s each on 16 vCPUs (Intel Xeon).", "melt and quench of the insulator on the channel with PET-MAD, 10 runs (290 atoms): 651 to 3,764 s each on 16 vCPUs (AMD EPYC, Intel Xeon).", "r²SCAN relaxation of the stack in our DFT code, 10 runs (386 atoms): 271 to 754 s each on 16 vCPUs (Intel Xeon)."]}